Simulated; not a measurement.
{"formula": "Ca4Cu2Ga3", "space_group": "C2/m", "property": "electric field gradients and quadrupole couplings", "method": {"name": "r²SCAN", "program": "dft", "known_error": "In our tests on 74 crystals, 83 quadrupole couplings of various elements lay typically 10% from the measured ones, and within 25% four times in five, though small ones can be far off."}, "notes": ["The gradients are for atoms at rest. Vzz is the tensor's principal value of largest size. A coupling is the size of eQVzz/h, for the isotope's tabulated quadrupole moment Q (Stone, IAEA, INDC(NDS)-0833, 2021). A site's number counts its element's sites in the structure's order."], "caution": "Some of these results are doubtful; see the notes after them.", "structure": {"cell": {"a": 15.345, "b": 4.036, "c": 7.165, "beta": 108.24}, "sites": [["Ca", "4i", 0.2333, 0, 0.1867], ["Ca", "4i", 0.4221, 0, 0.6196], ["Cu", "4i", 0.4118, 0, 0.0487], ["Ga", "2a", 0, 0, 0], ["Ga", "4i", 0.0963, 0, 0.7428]], "relaxed_in": "r²SCAN", "starting_structure": "a calculated one from the Alexandria database"}, "values": {"sites": {"Ca1": {"Vzz_1e21_V_per_m2": 2.22, "asymmetry": 0.27, "isotope": "43Ca", "quadrupole_coupling_size_MHz": 2.19, "highest_NQR_line_MHz": 0.465}, "Ca2": {"Vzz_1e21_V_per_m2": -1.55, "asymmetry": 0.85, "isotope": "43Ca", "quadrupole_coupling_size_MHz": 1.53, "highest_NQR_line_MHz": 0.302}, "Cu": {"Vzz_1e21_V_per_m2": 3.04, "asymmetry": 0.97, "Vzz_axis": "at 71° to its shortest bond (to Ga)", "isotope": "63Cu", "quadrupole_coupling_size_MHz": 16.2, "highest_NQR_line_MHz": 9.27}, "Ga1": {"Vzz_1e21_V_per_m2": -5.79, "asymmetry": 0.58, "isotope": "69Ga", "quadrupole_coupling_size_MHz": 23.9, "highest_NQR_line_MHz": 12.6}, "Ga2": {"Vzz_1e21_V_per_m2": -3.55, "asymmetry": 0.25, "isotope": "69Ga", "quadrupole_coupling_size_MHz": 14.7, "highest_NQR_line_MHz": 7.42}}}, "ground_state": {"method": "r²SCAN", "program": "dft", "energy_above_hull_meV_per_atom": 97, "magnetic_order": "none"}, "notes_on_the_results": {"notes": ["By Löwdin's projections, Cu's d orbitals hold 9.71 electrons, and dxy + dx²−y² − (dxz + dyz)/2 − dz² is −0.05, with z along the axis of Vzz. These counts move charge from anions to cations, so they compare only between sites with like neighbours, and to about 0.03 electron. A positive imbalance makes Vzz more positive, but uneven p orbitals, which aren't counted, often outweigh it.", "At Ca1, Ca2, Ga1 and Ga2, a coarser mesh of k-points may change the gradient by up to a quarter, or by 0.04 × 10²¹ V/m² where it is small.", "Where the asymmetry is near 1, Vzz's sign and axis say little."]}, "run_times": {"this_property": ["r²SCAN single point with electric field gradients, 2 runs (9 atoms): 22 s (972 k-points) and 37 s (1,920 k-points) on 16 vCPUs (AMD EPYC).", "r²SCAN single point (9 atoms, 450 k-points): 20 s on 16 vCPUs (AMD EPYC).", "Together these used 21 vCPU-minutes."]}}